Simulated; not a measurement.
{"formula": "BaGa4Se7", "space_group": "Pmn2_1", "property": "refractive index and optical absorption", "method": {"name": "r²SCAN+rVV10 by independent particles, moved to HSE06's gap, without excitons, local fields, phonons or spin–orbit coupling", "program": "dft", "known_error": "In our tests on 54 crystals with direct gaps over 1.2 eV, it missed the refractive index measured below the gap by 3% on average, while Abbe numbers were about a quarter too high, and absorption near the edge was often only half the measured."}, "notes": ["The onsets share the error of HSE06's gap. In our tests on 150 semiconductors to which it gave 1 to 4 eV, HSE06 missed the measured gap by 0.3 eV on average, and was up to about 1 eV too narrow in ionic ones.", "The remaining notes are on the crystal's structure and ground state.", "The gap in r²SCAN+rVV10 is typically 20 to 30% too narrow, by our tests."], "caution": "Some of these results are doubtful; see the notes after them.", "values": {"refractive_index_at_long_wavelengths": 2.55, "electronic_permittivity": 6.5, "refractive_index_at_589_nm": 2.73, "refractive_index_at_589_nm_by_polarisation": {"along a": 2.8, "along b": 2.73, "along c": 2.67}, "birefringence_at_long_wavelengths": 0.105, "birefringence_at_589_nm": 0.134, "abbe_number": null, "onset_of_direct_absorption_at_1_per_μm_eV": 2.95, "onset_above_band_gap_eV": 0.25, "onset_of_direct_absorption_at_10_per_μm_eV": 3.32, "direct_absorption_at_589_nm_per_μm": 0, "efficiency_of_an_ideal_solar_cell_0.5_μm_thick_by_direct_absorption_percent": 4.8}, "measured": ["Measured on BaGa4Se7 (Pc): refractive index 2.7237 (at 587.5 nm, greatest principal value, 298 K, prism).", "Measured on BaGa4Se7 (Pc): refractive index 2.4897 (at 1045 nm, least principal value).", "Measured on BaGa4Se7 (Pc): refractive index 2.5641 (at 1045 nm, greatest principal value).", "Measured on BaGa4Se7 (Pc): refractive index 2.6436 (at 587.5 nm, middle principal value, 298 K, prism).", "Measured on BaGa4Se7 (Pc): refractive index 2.4699 (at 1970 nm, middle principal value, 298 K, prism).", "Measured on BaGa4Se7 (Pc): refractive index 2.4531 (at 1970 nm, least principal value, 298 K, prism)."], "structure": {"cell": {"a": 15.383, "b": 6.51, "c": 6.217}, "sites": [["Ba", "2a", 0, 0.157, 0], ["Ga", "4b", 0.1204, 0.6698, 0.3649], ["Ga", "4b", 0.2487, 0.1849, 0.3816], ["Se", "2a", 0, 0.8686, 0.4893], ["Se", "4b", 0.1119, 0.321, 0.4799], ["Se", "4b", 0.1127, 0.6895, 0.9804], ["Se", "4b", 0.2423, 0.1775, 0.9857]], "relaxed_in": "r²SCAN+rVV10", "starting_structure": "a calculated one from the Alexandria database"}, "ground_state": {"method": "r²SCAN+rVV10", "program": "dft", "energy_above_hull_meV_per_atom": 3, "magnetic_order": "none"}, "notes_on_the_results": {"notes": ["Every transition is moved up by 0.51 eV, which makes the least direct gap 2.71 eV, as in HSE06. That is also its band gap, to within 0.02 eV.", "The transition across r²SCAN+rVV10's least direct gap, at Γ, is weak: its Kane energy 2|p|²/m is 0.06 eV, as a mean over polarisations (0.00 along a, 0.18 along b and 0.00 along c). The first transition at that point whose mean Kane energy is 1 eV or more lies 0.23 eV higher.", "Some polarisation reaches 1 per μm at 2.91 eV, and at 3.07 eV all of them do, a spread of 0.16 eV. By axis, it is first reached at 2.91 eV along a, 2.96 eV along b and 3.07 eV along c.", "Up to 10 eV, the mean ε₂, smoothed by 0.1 eV, has a peak of 11 at 5.7 eV.", "The mean index rises by 0.1683 from 656 to 486 nm, for an Abbe number of 10.3, which doesn't count, since the crystal absorbs at or near those wavelengths.", "Sunlight (AM1.5G) offers 4.0 mA/cm² above the band gap of 2.70 eV, of which a film 500 nm thick on a mirror, with no reflection at its front, absorbs 2.2. With only the radiative loss of a perfect absorber with that gap, a film's efficiency would be 4.8%.", "Spin–orbit coupling, which is left out, narrows the band gap by 0.06 eV, and may move the onsets by as much."]}, "run_times": {"this_property": ["HSE06 single point with band energies (24 atoms, 18 k-points, bands at 7 k-points): 81 s on 32 vCPUs (Intel Xeon).", "r²SCAN+rVV10 single point with independent-particle optics (24 atoms, 36 k-points, 18-point k-mesh for the optics, 296 bands, k·p interpolation between the k-points): 4.8 min on 4 vCPUs (Intel Xeon).", "r²SCAN+rVV10 single point with independent-particle optics (24 atoms, 36 k-points, 1 k-point for the optics, 53 empty bands): 54 s on 16 vCPUs (Intel Xeon).", "Together these used 77 vCPU-minutes."]}}